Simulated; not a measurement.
{"material": "amorphous SiO₂/largely crystalline HfO₂ with an oxide layer of 75% Pb and 25% Sm", "family": "dipole layers between amorphous silica and largely crystalline hafnia", "design": {"dopant": "Pb", "codopant": "Sm", "share": 25}, "added_cations_1e14_per_cm2": {"Pb": 5.44, "Sm": 1.81}, "method": "Learned potentials made this structure. NEP89 quenched the two films, and PET-MAD relaxed them, and then, with every mass set to 25 u, melted the middle of the stack at 5000 K, held it at 3200 K for 4.5 ps, cooled it to 1400 K in 9 ps and then to 100 K, and relaxed it. r²SCAN in our DFT code at 500 eV (PAW, Γ point, dipole correction) then relaxed it for up to 12 steps, towards 0.12 eV/Å. Atoms tagged 0 stayed where the potentials put them, and those tagged 2 moved as one body. The undoped stacks' and crystalline oxides' values were calculated beforehand in our DFT code, with the same PAW files. A threshold shift is the vacuum step of a blank, which is the same stack with a layer of HfO₂, less this stack's. The learned potential is poor for open 4f shells, so it melted Y in place of Sm, and only the DFT relaxation tells the two apart. There Sm is trivalent, with its 4f electrons held in the core, so their levels are left out of the gap.", "check_against_measurements": "This method missed its check: for six elements, differences between mean shifts were 0.32 V off, where 0.25 was allowed and predicting no change gives 0.44. That supports a large change's direction, and not its size. The other quantities are unchecked. No measured shift was compared for Pb. No measured shift was compared for Sm.", "limits": "There is no silicon channel, gate metal or fixed charge, and the layer was put at the interface by hand. The potentials have no explicit long-range electrostatics. PET-MAD's energies favour large dipoles more than r²SCAN's do, so it probably exaggerates differences between layers. The slab's free faces can set its gap. The melt's height is fixed by an assumed volume for each oxide, which the added thickness mostly repeats.", "note": "This is one small glass. Its step scatters from glass to glass by 0.6 to 1.2 V, depending on the layer, so only the mean of many is a prediction. A state's shares are as our DFT code divides it among the atoms, and another division would give other shares.", "caution": "Some of these results are doubtful; see the notes after them.", "zero_of_the_shifts": "The blank only adds HfO₂ to HfO₂, which should shift nothing, yet its vacuum step lies 0.26 ± 0.05 V from that of the stack with no layer, for an unknown cause. So the zero of these shifts is unsure by about that much, and those from the blank were mostly more negative than the measured ones.", "threshold_shift_of_all_cells_V": {"mean": -0.701, "standard_error": 0.072, "cells": 126, "mean_from_the_stack_with_no_layer": -0.436}, "r2SCAN": {"vacuum_step_hafnia_less_silica_eV": -0.965, "slab_gap_eV": 3.475, "highest_filled_state_shares": {"Si": 0.0, "O": 0.7, "Hf": 0.06, "Pb": 0.24, "Sm": 0.0}, "lowest_empty_state_shares": {"Si": 0.05, "O": 0.43, "Hf": 0.01, "Pb": 0.5, "Sm": 0.0}, "threshold_shift_V": -0.543, "largest_force_left_eV_per_angstrom": 0.052, "dopants": {"Pb": {"effective_coordination_number": 3.45, "oxygen_bond_angstrom": 2.324, "share_of_its_oxygens_on_Si": 0.3, "share_of_its_oxygens_on_Hf": 0.7}, "Sm": {"effective_coordination_number": 5.88, "oxygen_bond_angstrom": 2.34, "share_of_its_oxygens_on_Si": 0.36, "share_of_its_oxygens_on_Hf": 0.55}}, "Si_O_Si_bridges": 44, "oxygens_on_one_Si": 8, "O_O_bonds": 0}, "structure_from_the_learned_potentials": {"cell_angstrom": [10.5, 10.5, 30.0], "elements": "Si O O O O O O Si O Si O O Si O Si Si O O O O O O O Si O Si Si Si O Si O O Si O Si O O O Si Si O O O O O O Si Si O O O O O O Si Si O O O O O Si Si O O O O Si O Si O Si O Hf Hf O Hf Hf Hf O O Hf Hf O O Hf Hf O Hf O O O O O O O Hf O Hf Hf O O O Hf O O O O O O Hf O O Hf O O O Hf O O O Hf O O O Hf O Hf O O O O O O O Hf Hf O Hf Hf O O O O O O O Pb Sm Pb Pb Pb O O O O Sm O Pb Pb O", "tags": "00010101010100010110011010101001110000010110100111100011001011001011111012222121222122121121212221111221221122111111122222211221112121211221211111111111111111111", "positions_angstrom": [[4.192, 7.309, 6.506], [10.113, 2.678, 7.182], [5.676, 0.878, 5.384], [4.242, 2.53, 13.721], [7.445, 2.252, 6.89], [3.824, 7.643, 12.533], [2.158, 2.069, 6.66], [5.343, 8.039, 12.035], [2.629, 6.923, 6.278], [0.463, 2.536, 12.437], [1.363, 6.406, 8.607], [3.457, 4.916, 12.869], [7.486, 5.762, 8.84], [6.693, 7.176, 8.727], [5.198, 10.013, 6.203], [8.434, 0.293, 10.036], [8.448, 8.192, 6.64], [7.511, 5.268, 10.373], [1.842, 6.835, 13.848], [10.499, 6.681, 6.239], [5.989, 3.708, 5.516], [3.346, 2.855, 11.069], [1.875, 6.214, 11.254], [3.377, 1.341, 7.456], [2.09, 5.233, 15.843], [1.363, 6.176, 6.979], [9.956, 10.296, 12.466], [5.959, 2.256, 6.266], [5.896, 9.313, 12.86], [1.162, 3.162, 7.342], [6.44, 9.789, 7.224], [6.406, 4.132, 12.612], [2.407, 6.852, 9.828], [9.778, 10.446, 10.863], [8.837, 1.728, 7.487], [5.156, 6.067, 6.147], [8.263, 9.516, 9.042], [6.666, 4.734, 7.886], [5.213, 7.354, 9.344], [9.289, 4.769, 13.755], [4.788, 8.552, 5.6], [6.755, 1.067, 13.857], [4.049, 6.3, 9.962], [4.737, 2.256, 7.366], [7.246, 0.468, 11.162], [1.644, 3.34, 8.898], [6.424, 5.077, 6.292], [7.054, 10.484, 12.735], [0.707, 9.404, 12.839], [1.834, 2.809, 13.249], [10.116, 3.886, 12.639], [8.926, 6.031, 8.157], [8.643, 1.626, 9.094], [3.774, 10.405, 6.872], [3.305, 3.297, 12.684], [7.125, 5.39, 11.972], [4.245, 7.67, 8.104], [7.83, 5.786, 5.792], [5.316, 8.517, 10.478], [1.404, 4.589, 6.656], [8.346, 3.848, 14.69], [1.119, 6.359, 15.222], [8.938, 6.659, 6.646], [8.978, 0.225, 6.874], [8.514, 9.738, 13.049], [2.813, 1.052, 8.954], [2.287, 8.441, 9.953], [2.246, 2.305, 9.978], [0.949, 2.02, 10.949], [2.751, 6.351, 12.61], [6.228, 6.735, 12.132], [8.029, 9.513, 7.432], [5.989, 9.28, 18.8], [9.662, 1.35, 24.189], [4.415, 9.183, 23.088], [0.916, 7.744, 24.613], [6.164, 1.348, 24.19], [1.344, 2.79, 19.001], [9.662, 6.599, 24.188], [4.422, 9.642, 20.845], [2.664, 8.066, 22.796], [7.912, 9.186, 23.092], [2.664, 6.596, 24.185], [1.099, 6.79, 20.268], [0.91, 5.303, 24.555], [0.914, 3.932, 23.087], [7.767, 2.681, 19.278], [7.908, 5.306, 24.562], [2.519, 0.037, 20.452], [0.889, 9.476, 21.071], [7.915, 2.498, 24.615], [7.976, 9.169, 20.905], [6.164, 2.818, 22.8], [1.86, 2.32, 17.137], [7.915, 7.747, 24.616], [4.413, 7.744, 24.614], [7.912, 3.936, 23.09], [8.819, 0.236, 15.934], [8.168, 8.403, 18.774], [6.414, 0.028, 20.445], [0.966, 7.544, 16.342], [2.664, 2.816, 22.795], [4.412, 2.495, 24.614], [4.337, 8.114, 18.994], [7.909, 0.057, 24.564], [9.652, 0.097, 22.604], [9.557, 6.946, 18.278], [6.114, 4.116, 18.839], [0.916, 2.494, 24.613], [2.659, 0.092, 22.603], [2.712, 5.511, 20.41], [10.094, 9.291, 18.894], [8.06, 0.156, 18.843], [4.587, 2.664, 18.235], [3.169, 1.72, 19.48], [4.37, 4.244, 20.997], [4.849, 4.019, 16.503], [0.914, 9.182, 23.087], [9.662, 8.071, 22.8], [6.159, 0.096, 22.604], [0.91, 0.054, 24.557], [4.414, 3.934, 23.087], [2.66, 5.342, 22.602], [7.677, 4.092, 20.892], [4.457, 6.77, 20.443], [6.164, 6.596, 24.189], [6.158, 5.345, 22.602], [6.046, 5.308, 20.504], [0.764, 1.24, 20.096], [1.25, 4.07, 20.709], [4.414, 0.053, 24.56], [2.615, 9.232, 18.864], [6.165, 8.069, 22.8], [8.059, 1.416, 20.876], [9.651, 5.346, 22.603], [3.571, 5.425, 17.068], [9.641, 0.091, 20.454], [9.663, 2.82, 22.8], [2.664, 1.347, 24.187], [0.898, 7.787, 18.489], [4.413, 5.302, 24.558], [2.736, 6.694, 18.479], [7.068, 6.715, 19.374], [9.748, 3.085, 18.78], [8.448, 5.802, 12.842], [7.479, 2.384, 17.208], [10.216, 5.657, 14.775], [2.546, 9.766, 11.569], [6.228, 3.063, 14.473], [9.268, 8.719, 15.29], [2.889, 1.203, 15.528], [9.702, 5.441, 20.229], [7.596, 8.45, 16.873], [3.067, 4.219, 18.662], [4.778, 1.277, 16.778], [4.939, 6.938, 17.319], [6.886, 0.248, 16.965], [10.121, 1.319, 13.087], [9.566, 2.323, 16.195], [6.98, 5.885, 17.156], [5.882, 1.633, 19.392]]}, "structure_after_r2SCAN": {"cell_angstrom": [10.5, 10.5, 30.0], "elements": "Si O O O O O O Si O Si O O Si O Si Si O O O O O O O Si O Si Si Si O Si O O Si O Si O O O Si Si O O O O O O Si Si O O O O O O Si Si O O O O O Si Si O O O O Si O Si O Si O Hf Hf O Hf Hf Hf O O Hf Hf O O Hf Hf O Hf O O O O O O O Hf O Hf Hf O O O Hf O O O O O O Hf O O Hf O O O Hf O O O Hf O O O Hf O Hf O O O O O O O Hf Hf O Hf Hf O O O O O O O Pb Sm Pb Pb Pb O O O O Sm O Pb Pb O", "tags": "00010101010100010110011010101001110000010110100111100011001011001011111012222121222122121121212221111221221122111111122222211221112121211221211111111111111111111", "positions_angstrom": [[4.192, 7.309, 6.506], [10.113, 2.678, 7.182], [5.676, 0.878, 5.384], [4.538, 2.242, 13.463], [7.445, 2.252, 6.89], [3.993, 7.463, 12.528], [2.158, 2.069, 6.66], [5.51, 7.836, 12.049], [2.629, 6.923, 6.278], [0.68, 2.395, 12.396], [1.363, 6.406, 8.607], [3.668, 4.731, 12.782], [7.486, 5.762, 8.84], [6.693, 7.176, 8.727], [5.198, 10.013, 6.203], [8.531, 0.274, 10.023], [8.448, 8.192, 6.64], [7.631, 5.2, 10.329], [2.055, 6.58, 13.814], [10.499, 6.681, 6.239], [5.989, 3.708, 5.516], [3.473, 2.817, 10.95], [1.988, 6.088, 11.233], [3.377, 1.341, 7.456], [2.426, 4.662, 15.53], [1.363, 6.176, 6.979], [10.196, 10.186, 12.296], [5.959, 2.256, 6.266], [6.163, 9.049, 12.879], [1.162, 3.162, 7.342], [6.44, 9.789, 7.224], [6.673, 3.925, 12.53], [2.447, 6.788, 9.82], [9.941, 10.408, 10.715], [8.837, 1.728, 7.487], [5.156, 6.067, 6.147], [8.263, 9.516, 9.042], [6.666, 4.734, 7.886], [5.213, 7.354, 9.344], [9.56, 4.601, 13.65], [4.788, 8.552, 5.6], [7.161, 0.575, 14.002], [4.098, 6.247, 9.918], [4.737, 2.256, 7.366], [7.42, 0.359, 11.237], [1.644, 3.34, 8.898], [6.424, 5.077, 6.292], [7.368, 10.152, 12.726], [1.023, 9.395, 12.635], [2.084, 2.556, 13.183], [10.443, 3.808, 12.521], [8.926, 6.031, 8.157], [8.643, 1.626, 9.094], [3.774, 10.405, 6.872], [3.53, 3.111, 12.59], [7.331, 5.225, 11.942], [4.245, 7.67, 8.104], [7.83, 5.786, 5.792], [5.384, 8.44, 10.533], [1.404, 4.589, 6.656], [8.682, 3.59, 14.511], [1.472, 5.913, 15.175], [8.938, 6.659, 6.646], [8.978, 0.225, 6.874], [8.845, 9.422, 12.856], [2.813, 1.052, 8.954], [2.363, 8.372, 9.967], [2.312, 2.305, 9.934], [1.087, 1.894, 10.903], [2.938, 6.161, 12.545], [6.382, 6.533, 12.125], [8.029, 9.513, 7.432], [6.676, 8.694, 18.264], [10.424, 0.592, 23.646], [5.176, 8.425, 22.545], [1.677, 6.986, 24.069], [6.925, 0.59, 23.646], [2.012, 2.057, 18.584], [10.424, 5.841, 23.645], [5.17, 8.932, 20.349], [3.426, 7.309, 22.252], [8.674, 8.428, 22.548], [3.425, 5.838, 23.642], [1.79, 6.017, 20.094], [1.671, 4.546, 24.011], [1.675, 3.175, 22.543], [8.378, 2.006, 18.789], [8.67, 4.548, 24.018], [3.284, -0.604, 19.954], [1.665, 8.64, 20.397], [8.676, 1.74, 24.072], [8.714, 8.547, 20.372], [6.925, 2.061, 22.257], [2.285, 1.62, 16.661], [8.676, 6.99, 24.072], [5.174, 6.986, 24.071], [8.673, 3.178, 22.546], [9.597, -0.154, 15.595], [8.848, 7.873, 18.308], [7.102, -0.587, 19.94], [1.537, 7.0, 16.361], [3.425, 2.058, 22.251], [5.173, 1.737, 24.07], [5.084, 7.474, 18.571], [8.67, -0.701, 24.021], [10.413, -0.661, 22.061], [10.265, 6.457, 18.294], [6.824, 3.534, 18.341], [1.677, 1.737, 24.07], [3.42, -0.666, 22.06], [3.432, 4.815, 19.969], [10.73, 8.89, 18.312], [8.653, -0.338, 18.379], [5.256, 2.193, 17.855], [3.835, 1.059, 18.932], [5.129, 3.505, 20.42], [5.339, 3.62, 16.163], [1.675, 8.425, 22.544], [10.423, 7.313, 22.257], [6.92, -0.662, 22.06], [1.671, -0.704, 24.013], [5.175, 3.176, 22.544], [3.421, 4.584, 22.059], [8.409, 3.441, 20.365], [5.17, 6.078, 20.013], [6.925, 5.838, 23.645], [6.919, 4.587, 22.059], [6.769, 4.688, 19.979], [1.558, 0.582, 19.865], [1.976, 3.319, 20.266], [5.175, -0.705, 24.016], [3.409, 8.638, 18.376], [6.926, 7.311, 22.257], [8.706, 0.779, 20.461], [10.412, 4.588, 22.06], [3.991, 4.956, 16.659], [10.303, -0.411, 19.92], [10.424, 2.062, 22.257], [3.425, 0.589, 23.643], [1.595, 7.342, 18.552], [5.174, 4.544, 24.015], [3.366, 6.095, 18.224], [7.608, 6.178, 18.789], [10.412, 2.101, 18.375], [8.68, 5.652, 12.783], [8.008, 1.863, 16.747], [10.477, 5.404, 14.749], [2.88, 9.757, 11.445], [6.59, 2.698, 14.425], [10.235, 8.406, 14.976], [3.458, 0.638, 15.117], [10.462, 4.63, 19.707], [8.394, 7.853, 16.35], [3.607, 3.587, 18.171], [5.343, 0.919, 16.314], [5.414, 6.457, 16.771], [7.472, -0.305, 16.343], [10.254, 1.2, 12.975], [10.212, 1.935, 15.826], [7.518, 5.548, 16.541], [6.484, 1.046, 19.0]]}, "notes_on_the_results": {"known_limit": "Where our DFT code holds a lanthanide's 4f shell in the core, it uses pslibrary's PAW files with an added f projector. That projector was set by agreement with VASP, so a repeat in VASP isn't wholly independent. "}, "run_times": ["melt and quench of 2 cells with the learned potential PET-MAD, 64 runs (161 atoms): 2,015 to 6,331 s each on 4 vCPUs (AMD EPYC, Intel Xeon).", "r²SCAN relaxation in our DFT code, 127 runs (161 atoms): 126 to 974 s each on 16 vCPUs (AMD EPYC, Intel Xeon).", "HSE06 single point in our DFT code, 4 runs (161 atoms): 677 to 1,255 s each on 16 vCPUs (AMD EPYC, Intel Xeon)."]}